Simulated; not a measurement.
{"property": "XPS core-level shifts at a defect", "host": "litharge-type SnO", "formula": "SnO", "space_group": "P4/nmm", "defect": "F on a site of O next to Na on a site of Sn", "symbol": "F_O–Na_Sn(0)", "charge": 0, "series": ["Core-level shifts of Na in litharge-type SnO", "Core-level shifts of F in litharge-type SnO", "Core-level shifts of the host's atoms around a guest on a site of O next to Na on a site of Sn in litharge-type SnO"], "method": "Every value is calculated by DFT, and not measured, in the plane-wave PAW program VASP 6.6.1. The cell has 120 sites, on a lattice from r²SCAN in our DFT code, with one mean-value k-point, a cutoff of 410 eV, a finer grid for the density than usual and the PAW files F, Na_pv, O and Sn_d. The start is the lowest state of this charge in an earlier search of many sites, shapes and spins, in r²SCAN and HSE06. Its relaxation is in the meta-GGA r²SCAN, as a closed shell. That state's bonds, charges and core levels are used to choose at most three atoms, within 5.5 Å of the defect. On that structure, r²SCAN, the screened hybrid HSE06 and the GGA PBEsol give each one's binding energy as the difference of two total energies (ΔSCF), without and with a whole core hole. Its electron leaves the cell, the valence electrons relax, and the atoms and the other core electrons are held. The hole has no spin, and there is no spin–orbit coupling. Such an energy holds a constant of the PAW file, so only its shift is given, from a reference in the same supercell. Our own code aligns each cell with the perfect one by its far atoms' core levels, and takes out the potential of a charged defect's images, as Kumagai and Oba's point charges (Phys. Rev. B 89, 195205) in the crystal's calculated static permittivity. Bader charges are from critic2, with the smooth valence density summed in the whole density's basins, so they can differ from all-electron ones. The warm-ups start from neutral atoms' density, which in a charged cell draws a harmless warning from VASP's mixer (BRMIX).", "definitions": "A positive shift is to a higher binding energy. It's that between two peaks of one sample, with one Fermi level, in the limit of few defects. A defect that moves the Fermi level also moves all the peaks together, which isn't counted. A charged defect's own potential is counted, with no screening by free carriers or by a nearby defect of the other sign. The initial-state part is from the Kohn–Sham core level in the ground state, and the screening part is the rest, which is negative where the electrons screen the hole better than at the reference. The final state is the one that an SCF with a closed shell reached, and there are no satellites, widths or intensities. Few atoms lie beside a dilute defect, so a shift doesn't show that its peak could be seen. A small v is a vacancy.", "lab_check": "This method missed its lab check, whose mark was a mean miss of 25%. On 36 shifts of a host's atom with one or two known bonds changed, r²SCAN's mean miss was 0.63 eV, or 56% of the measured shifts' mean size (59% in HSE06 and 52% in PBEsol). Of the 34 that were measured at 0.3 eV or more, it gave 33 the right sign and 1 almost no shift, but it gave the smaller shift of Si–H in silicon the wrong sign. All are lines of O, C, Si, Ge or As, so no metal's line was checked, and none was measured at a lone defect in a bulk crystal. They are of the same bond at a surface, at an interface or in a film, where its strain, screening and charge differ. Our shift was too large in 13 of the 14 where our defect was charged (mostly O–H), and too small in 15 of the 22 where it was neutral. On 6 shifts between two forms of a guest, mostly in heavily doped or implanted samples, r²SCAN's mean miss was 2.55 eV (89%), with every sign right. Most of that miss is from two shifts in SiO₂ between forms of opposite charge, which it made about 2.5 times too large.", "known_error": "In our tests in r²SCAN, a cell about twice as large moved 35 shifts at 16 charged defects by a mean 0.02 eV (1.5% of their mean size) and at most 0.08, and 12 shifts at 6 neutral ones by a mean 0.04 eV (6%) and at most 0.15, at a deep defect in silicon. A cutoff of 600 eV with harder PAW files for the light elements moved 20 shifts by a mean 0.01 eV (0.7%). Like atoms' core levels in the perfect cells differ by up to 0.04 eV, and mostly by under 0.01, so a shift of under 0.1 eV means little. Searching 61 defects again, with three times the random moves, found a lower state at 7 of their 183 stable charges (4%).", "lines": [{"line": "Na 1s", "atom": "Na1", "which": "the defect's own Na", "neighbours_in_r²SCAN": "1 F at 2.22 Å and 3 O at 2.27 to 2.35 Å", "Bader_charge_in_r²SCAN_e": 0.87, "against": "the line of Na_Sn(-1) in the same crystal", "shift_eV": {"r²SCAN": 0.38, "HSE06": 0.39, "PBEsol": 0.36}, "agreement_between_methods": "The three methods agree on the sign. They span 0.03 eV, or 8% of their mean size.", "parts_in_r²SCAN_eV": {"initial_state": 0.34, "screening": 0.04}, "alignment_and_images_included_in_r²SCAN_eV": 0.16, "reference_sites_in_r²SCAN": [{"neighbours": "4 O at 2.30 to 2.31 Å", "Bader_charge_e": 0.86}]}, {"line": "F 1s", "atom": "F2", "which": "the defect's own F", "neighbours_in_r²SCAN": "1 Na at 2.22 Å, 3 Sn at 2.33 to 2.39 Å and 4 O at 2.62 to 2.77 Å", "Bader_charge_in_r²SCAN_e": -0.84, "against": "the line of F_O(+1) in the same crystal", "shift_eV": {"r²SCAN": -0.36, "HSE06": -0.36, "PBEsol": -0.34}, "agreement_between_methods": "The three methods agree on the sign. They span 0.02 eV, or 6% of their mean size.", "parts_in_r²SCAN_eV": {"initial_state": -0.56, "screening": 0.2}, "alignment_and_images_included_in_r²SCAN_eV": -0.27, "reference_sites_in_r²SCAN": [{"neighbours": "4 Sn at 2.37 to 2.38 Å and 4 O at 2.62 to 2.63 Å", "Bader_charge_e": -0.84}]}, {"line": "O 1s", "atom": "O3", "which": "the O whose bonds the defect changes most, or one of several such, which is on or near a site of its own, 2.3 Å from the nearest part of the defect", "neighbours_in_r²SCAN": "3 Sn at 2.14 to 2.16 Å and 1 Na at 2.27 Å", "Bader_charge_in_r²SCAN_e": -1.33, "against": "the line of O in the perfect crystal", "shift_eV": {"r²SCAN": -0.32, "HSE06": -0.32, "PBEsol": -0.31}, "agreement_between_methods": "The three methods agree on the sign. They span 0.01 eV, or 3% of their mean size.", "parts_in_r²SCAN_eV": {"initial_state": -0.49, "screening": 0.17}, "alignment_and_images_included_in_r²SCAN_eV": -0.11, "reference_sites_in_r²SCAN": [{"neighbours": "4 Sn at 2.23 Å", "Bader_charge_e": -1.32}]}], "structure_in_r²SCAN": {"shape": "One Na lies on a 4-fold site of Sn, with 1 F at 2.22 Å and 3 O at 2.27 to 2.35 Å. One F lies on a 4-fold site of O, with 1 Na at 2.22 Å, 3 Sn at 2.33 to 2.39 Å and 4 O at 2.62 to 2.77 Å. Those two atoms are 2.22 Å apart.", "largest_force_eV_per_Å": 0.03, "triplet_above_the_closed_shell_at_this_structure_and_k_point_eV": 0.85, "nearest_and_most_shifted_atoms": {"columns": "atom, x, y and z (Å from the defect's middle), Bader charge (e), and initial-state shift (eV; F 1s, Na 1s, O 1s and Sn 3d) from its own site in the perfect crystal, or for one of the defect's own atoms from its reference", "rows": ["Na1 -0.976 0.015 -0.525 +0.87 +0.34", "F2 0.977 -0.015 0.526 -0.84 -0.56", "O3 -2.939 0.038 0.621 -1.33 -0.49", "Sn4 2.984 0.010 -0.655 +1.33 +0.17", "Sn5 0.934 -2.024 1.709 +1.34 +0.09", "O6 -0.863 2.058 0.599 -1.32 -0.42", "O7 -0.907 -2.033 0.615 -1.32 -0.39", "Sn8 0.945 2.056 1.724 +1.33 +0.07", "O9 2.855 -1.844 0.528 -1.31 +0.02", "O10 2.825 1.860 0.521 -1.31 +0.02", "Sn11 -2.808 -1.847 1.672 +1.32 -0.19", "Sn12 -2.769 1.913 1.675 +1.32 -0.20", "Sn13 -4.699 0.051 -0.588 +1.32 -0.21", "Sn14 -2.791 1.921 -3.274 +1.30 +0.06", "Sn15 -2.812 -1.873 -3.275 +1.30 +0.06", "Sn16 -0.953 -3.795 -0.596 +1.31 -0.13", "O17 -4.753 -1.895 0.506 -1.32 -0.16"]}, "references": {"F_O(+1)": "One F lies on a 4-fold site of O, with 4 Sn at 2.37 to 2.38 Å and 4 O at 2.62 to 2.63 Å.", "Na_Sn(-1)": "One Na lies on a 4-fold site of Sn, with 4 O at 2.30 to 2.31 Å."}, "primitive_cell_Å": ["3.8079 0.0000 0.0000", "0.0000 3.8079 0.0000", "0.0000 0.0000 4.9387"], "supercell_matrix": [[-1, -2, 2], [2, 1, 2], [-2, 3, 0]], "nearest_image_Å": 13}, "run_times": ["r²SCAN relaxation in VASP, with core levels and a triplet's single point, 3 runs (120 atoms): 735 to 1,013 s each on 16 vCPUs (AMD EPYC, Intel Xeon).", "r²SCAN relaxation of the perfect cell in VASP, with core levels (120 atoms): 508 s on 16 vCPUs (AMD EPYC).", "r²SCAN single point in VASP, and its Bader charges in critic2, 4 runs (120 atoms): 428 to 617 s each on 16 vCPUs (AMD EPYC).", "r²SCAN single points without a core hole and with each, in VASP, from a semilocal warm-up, 4 runs (120 atoms): 986 to 1,408 s each on 16 vCPUs (AMD EPYC, Intel Xeon).", "HSE06 single point without a core hole, in VASP, from a semilocal warm-up, 4 runs (120 atoms): 1,438 to 2,005 s each on 16 vCPUs (AMD EPYC, Intel Xeon).", "HSE06 single point with a core hole, in VASP, from a semilocal warm-up, 6 runs (120 atoms): 1,295 to 1,544 s each on 16 vCPUs (AMD EPYC, Intel Xeon).", "PBEsol single points without a core hole and with each, in VASP, from a semilocal warm-up, 4 runs (120 atoms): 351 to 463 s each on 16 vCPUs (AMD EPYC, Intel Xeon).", "PBEsol single point without a core hole, in VASP, from a semilocal warm-up (120 atoms): 215 s on 16 vCPUs (AMD EPYC)."]}